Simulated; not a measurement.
{"formula": "La4YMg2", "space_group": "R-3m", "property": "optical response and colour of a metal", "method": {"name": "r²SCAN", "program": "dft", "known_error": "In our tests on 21 metals, its reflectance near 633 nm missed the measured one by 4 percentage points in the median, but by 19 to 28 in copper, TiN and AuAl₂, and in an earlier test by 38 in VN."}, "notes": ["The spectrum is that of independent particles, without local fields or spin–orbit coupling. The free electrons' damping isn't calculated, but taken as 0.1 eV. The transitions between bands are smeared by 0.1 eV, and their lifetimes, which would smooth peaks and dips, are left out.", "A reflectance is a flat surface's at normal incidence, and the colour is that of its mirror reflection in daylight. They and ε are means over polarisations. The film is free-standing and has that mean ε, and the sunlight is AM1.5G. The sphere is far smaller than the wavelength, and a value for a range is a mean over photon energy.", "r²SCAN misplaces the f levels of La, so the transitions from or to them are unreliable.", "The lowest plasmon is taken as the first energy at which ε₁ rises through zero with an ε₂ under 2, or under 5 if that zero is sharp. The strongest peak of energy loss can lie far higher. Over 8 eV ε₁ often grazes zero, so the plasmon can be many eV wide, and another zero could have counted. Its energy hasn't been tested against measurement."], "values": {"unscreened_plasma_energy_of_free_electrons_eV": 2.67, "least_unscreened_plasma_energy_over_polarisations_eV": 2.39, "polarisation_of_plasmon_and_onset": "across c", "lowest_plasmon_eV": 10.3, "interband_onset_eV": null, "reflectance_percent": {"450 nm": 64, "550 nm": 67, "633 nm": 68, "650 nm": 68}, "permittivity_at_633_nm": {"ε1": -12, "ε2": 21}, "interband_ε2": {"0.5 eV": 76, "0.75 eV": 61, "1 eV": 39, "1.25 eV": 33, "1.5 eV": 35, "2 eV": 20, "3 eV": 7.9, "5 eV": 3.8}, "plasmonic_quality_−ε1/ε2_at_633_nm": 0.58, "colour_CIELAB": {"L*": 86, "a*": 0, "b*": 3, "C*": 3}, "sunlight_absorbed_by_an_opaque_piece_percent": 34, "daylight_through_a_10_nm_film_percent": 24, "width_of_hyperbolic_range_eV": 0.0, "absorption_of_a_small_sphere_in_water_um2_per_um3": {"400 to 700 nm": 19, "700 to 1350 nm": 4.1}, "mean_interband_ε2_from_800_to_2500_nm": 46}, "structure": {"cell": {"a": 5.637, "c": 25.542}, "sites": [["La", "6c", 0, 0, 0.1554], ["La", "6c", 0, 0, 0.4224], ["Y", "3a", 0, 0, 0], ["Mg", "6c", 0, 0, 0.2894]], "relaxed_in": "r²SCAN", "starting_structure": "a calculated one from the Alexandria database"}, "ground_state": {"method": "r²SCAN", "program": "dft", "energy_above_hull_meV_per_atom": 61, "magnetic_order": "none"}, "notes_on_the_results": {"notes": ["The free electrons' plasma energy is 2.67 eV (2.8 across c and 2.4 along c). The plasmon is given for light polarised across c, where the crystal conducts best. That polarisation's ε₁ first rises through zero at 0.51 eV, but with an ε₂ of 84 that is too damped to count as a plasmon. The lowest zero that is sharp, or has little loss, is the plasmon at 10.30 eV.", "For light polarised across c, the ε₂ of the transitions between bands is already over 1 at 0.3 eV, the lowest energy that is looked at, so no onset is given. A clear window, in which it stays under 1 just above the plasmon, is looked for only where the plasmon lies under 5 eV.", "At 633 nm, depending on the polarisation, it reflects 67% across c and 70% along c, a contrast of 3 points.", "The absorption of a small sphere of it in water has no strong, clear peak between 0.5 and 5 eV, but rises to 134 μm² per μm³ by 5 eV. The sphere's plasmon needs ε₁ near −3.5 and a small ε₂.", "From 0.51 eV to 0.60 eV, ε₁ is negative for one polarisation and positive for another. But to count as hyperbolic it has to be larger in size than ε₂ in both, and no such range is 0.05 eV wide. Within that stretch it comes nearest at 0.56 eV, where ε is 1.9 + 83i across c and −16 + 67i along c."]}, "run_times": {"this_property": ["r²SCAN single point with independent-particle optics (7 atoms, 256 k-points, 155 bands, k·p interpolation between the k-points): 78 s on 4 vCPUs (AMD EPYC)."]}}